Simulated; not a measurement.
{"material": "amorphous Ti₀.₉Si₀.₁O₂ on 4H-SiC", "family": "amorphous insulators on GaN and silicon carbide", "design": {"channel": "4H-SiC", "host": "Ti", "guest": "Si", "share": 0.1, "nitrogen": 0}, "what": "band alignment of amorphous Ti₀.₉Si₀.₁O₂ on 4H-SiC(0001)", "method": "The line-up is the mean of 10 stacks in r²SCAN, and the insulator's edges are the median of 6 vibrating cells in dielectric-dependent PBE0. All were quenched with the learned potential PET-MAD. The channel's edges are HSE06's, with spin–orbit coupling. The code is our DFT code, but for the channel's lattice and spin–orbit shift and the permittivity, which are VASP's. The interfaces are abrupt, with no interlayer. A stack has a gap if r²SCAN gives it over 0.3 eV at its one k-point. The others are averaged in, and the barriers are unsound if they are the majority. VASP is version 6.6.1, in our patched build r9 for the channel, and our patched build r10 for the permittivity. Stacks and cells of the glass are tested by their structures, with limits of our own, and those that fail are left out of the means. A stack fails if no chain of bonds leads through its insulator, if it holds a molecule of N₂, or if it partly crystallised. A cell of the glass fails for either of the last two reasons, and also counts as partly crystallised if neighbouring cations' bond-order vectors q₆ overlap by over 0.5 on average. One with a bond between two anions is also run in r²SCAN on 2×2×2 k-points, and fails unless it has a gap of at least 0.5 eV there. Any that fail several tests are counted under only one. The method's own check against measurements was made without these tests. In 5 of the 6 cells of the glass that count, the conduction edge passes over a different number of empty levels in the snapshot than at rest, so its shift with the vibrations is partly a change of level. PET-MAD gives forces in two ways, as the gradient of its energy and by a quicker direct prediction, which needn't agree with it. The glass alone was quenched with the gradient. The stacks, and the glasses in the method's own check against measurements, were quenched with the direct forces. On average, the middles of the stacks' films are 90% as dense as the glass. The optical permittivity is from r²SCAN in VASP.", "check_against_measurements": {"summary": "Barriers for holes were compared with 18 photoemission values from three groups, mostly of simple oxides on GaN. A change of insulator within one group's values was 0.63 eV off, against 1.03 eV for predicting no change, but among the metal oxides alone it was hardly better than predicting no change. Barriers for electrons failed the same check (1.6 eV off, no better than no change), and oxynitrides, the interface's own dipole and the other properties are unchecked.", "properties": {"barrier for holes": {"bar": "missed, with an error in a change of 0.63 eV, where 0.5 was allowed and predicting no change gives 1.03", "least_change_taken_as_resolved": "0.65 eV"}}, "failed": {"barrier for electrons": "an error in a change of 1.63 eV, against a bar of 0.50 and 1.60 for predicting no change"}}, "known_limit": "Against 12 measured cases on GaN and SiC, ten of this method's conduction edges were within about 0.8 eV, as often high as low. MgO's was about 3 eV too low, and that of an oxide of Al and Ti 1.5 eV too high. So a change in the barrier for electrons between insulators was no better than predicting none.", "caveats": ["By our own rule, a cell is partly crystallised if its cations' strongest Bragg peak is over half a perfect crystal's. Glassy ones have 0.15 to 0.4 of it, and some lie between.", "The hybrid's gaps of these glasses can miss those of real films by about 2 eV either way. Silica's is 9.9 eV against a measured 8.9 (Afanas'ev and Stesmans, 2000), and MgO's barriers on GaN are 2.3 eV for holes and 0.1 for electrons, against a measured 1.2 and 2.8 (Supardan and colleagues, 2019)."], "percent_of_stacks_with_a_gap": 100.0, "channel_gap_ev": 3.137, "values": {"electron_barrier_ev": -0.137, "hole_barrier_ev": 2.278, "insulator_gap_ev": 5.278, "density_g_cm3": 2.977, "optical_permittivity": 4.015}, "standard_errors_of_sampling": {"electron_barrier_ev": 0.071, "hole_barrier_ev": 0.089, "insulator_gap_ev": 0.109, "density_g_cm3": 0.035, "optical_permittivity": 0.064}, "tests_of_the_structures": {"stacks": {"calculated": 10, "passed": 10}, "cells_of_the_glass": {"calculated": 6, "passed": 6}}, "definitions": "The barrier for holes is the channel's valence edge less the insulator's, and that for electrons is the insulator's conduction edge less the channel's. By our own rule, the glass's valence edge passes over one filled level for every 20 anions, which in oxides usually puts it 0.2 to 0.7 eV under the highest, and with nitrogen can put it further. Its conduction edge passes over up to as many empty levels that are spread over fewer than ten atoms.", "run_times": ["r²SCAN and HSE06 on the channel's crystal in our DFT code (8 atoms): 8 s on 16 vCPUs (Intel Xeon).", "melt and quench of the insulator on the channel with PET-MAD, 10 runs (276 atoms): 779 to 1,885 s each on 16 vCPUs (AMD EPYC, Intel Xeon).", "r²SCAN relaxation of the stack in our DFT code, 10 runs (372 atoms): 188 to 739 s each on 16 vCPUs (AMD EPYC, Intel Xeon).", "melt, quench and vibrations of the glass with PET-MAD, on its energy's gradient, 6 runs (108 atoms): 4,303 to 5,772 s each on 4 vCPUs (AMD EPYC).", "r²SCAN relaxation of the glass in our DFT code, 6 runs (108 atoms): 199 to 371 s each on 16 vCPUs (AMD EPYC, Intel Xeon).", "levels of the glass in our DFT code, once with HSE06 and twice with dielectric-dependent PBE0, 6 runs (108 atoms): 349 to 1,099 s each on 16 vCPUs (AMD EPYC, Intel Xeon)."]}